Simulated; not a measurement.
{"formula": "CoPd2Pt", "space_group": "P4/mmm", "property": "orbital make-up of the electronic states", "method": {"name": "r²SCAN, with Löwdin's projections of the states", "program": "our DFT code", "known_error": "In our tests on 61 crystals, our DFT code and VASP agreed within 0.05 eV on a centre and 1 point on a share nine times in ten, but another choice of orbitals often changes a share by 10 to 60% of itself, and typically moves a centre by 0.1 eV, or by 0.3 for an early metal's d and 0.7 for a metal's p."}, "notes": ["Our DFT code projects the states on free atoms' orbitals, made orthogonal by Löwdin's method, and our own script averages over energy, so counts and shares are approximate.", "A shell's centre is the mean energy of the middle 80% of its filled states, over all its element's atoms, and its marks are the means around their 10% and 90% points. Its count includes its share of the bonds, so a formally empty shell has one too.", "Energies are from the Fermi level, and states are counted down to −12 eV. A shell may have gaps between its marks, so its centre is a mean and needn't be a level. Weight in a distant band can pull a mark far out, and the centre too.", "Densities of states are of both spins, and are converged to about 5%, except beside narrow peaks and in dips. Those at the Fermi level are averaged over about 0.1 eV, so beside a steep edge they take in its tail.", "The rest of the states lies in shells that aren't named, such as most elements' outer s, or in no orbital, as between the atoms. Most metals' empty p shells aren't projected on, so their neighbours' counts and shares take in part of that weight.", "These states are calculated without spin–orbit coupling, which would split Pt 5d.", "The remaining notes are on the crystal's structure and ground state.", "r²SCAN puts the magnetic metals Cr, Fe and Co too low in energy beside many of their compounds, so one that has been made can seem unstable, most of all where that element is among its competing phases.", "r²SCAN can give a metal moments that are too large, or that the real one lacks, and can choose the wrong order."], "caution": "The crystal's structure or ground state is in some doubt; see the notes after the results.", "structure": {"cell": {"a": 2.708, "c": 7.695}, "sites": [["Co", "1a", 0, 0, 0], ["Pd", "2h", 0.5, 0.5, 0.2307], ["Pt", "1b", 0, 0, 0.5]], "relaxed_in": "r²SCAN", "starting_structure": "a calculated one from the Alexandria database"}, "values": {"filled_shells": {"Co 3d": {"electrons_per_atom": 7.6, "centre_eV": -2.76, "lower_mark_eV": -4.9, "upper_mark_eV": -0.6}, "Pd 4d": {"electrons_per_atom": 9.3, "centre_eV": -3.11, "lower_mark_eV": -5.3, "upper_mark_eV": -1.0}, "Pt 5d": {"electrons_per_atom": 9.0, "centre_eV": -2.91, "lower_mark_eV": -5.4, "upper_mark_eV": -0.5}}, "states_at_the_fermi_level_per_eV_per_atom": 0.9, "mean_states_per_eV_per_atom_in_ranges_from_the_fermi_level": {"−1.5 to 0 eV": 1.43, "−0.3 to 0 eV": 1.1, "0 to 0.3 eV": 0.82, "0 to 1.5 eV": 0.71}, "shares_at_the_fermi_level_percent": {"Co 3d": 37, "Pd 4d": 29, "Pt 5d": 23, "the rest": 11}, "states_at_the_fermi_level_per_eV_per_atom_of_its_element": {"Co 3d": 1.33, "Pd 4d": 0.52, "Pt 5d": 0.81}}, "ground_state": {"method": "r²SCAN", "program": "our DFT code", "energy_above_hull_meV_per_atom": 58, "magnetic_order": "ferromagnetic"}, "notes_on_the_results": {"notes": ["Within 1.5 eV of the Fermi level the density of states, per eV and atom and averaged over about 0.1 eV, is highest (1.72) at −1.30 eV. Within 1.5 eV of the Fermi level it is lowest (0.30) at the upper end of that range.", "The remaining notes are on the crystal's structure and ground state.", "Another structure of this formula, one from Alexandria in space group P4mm, lies 53 meV per atom below the crystal."]}, "run_times": {"this_property": ["Our DFT code, r²SCAN single point with density of states (4 atoms, 845 k-points, 5,184-point k-mesh for the density of states, spin-polarised): 72 s on 4 vCPUs (Intel Xeon)."]}}